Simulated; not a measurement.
{"formula": "MnInWO6", "space_group": "P4_2nm", "property": "magnetic ordering temperature, exchange couplings and magnons", "method": {"name": "r²SCAN+U (U = 1.7 eV on Mn and 3 eV on W) fit to collinear orders' energies, with a classical Monte Carlo", "program": "The DFT code and UppASD 6.0.2", "known_error": "On oxides and fluorides with a U it was mostly too low, and came within a quarter of the measured ordering temperature for 7 of 9 in our first test but only 1 of 11 in a second, where it gave 0.1 to 2 times the measured one, and it was far too high for a ferromagnetic iodide."}, "notes": ["The couplings are from the energies of collinear orders, with the relaxed crystal held. 14 runs were made, in cells of up to 36 atoms. The k-meshes have 50 to 100 points.", "The Curie–Weiss temperature is much rougher than an ordering temperature, and can have the wrong sign where couplings compete.", "A coupling's neighbours are the number of such pairs that an atom of its first site has, on average.", "With the same couplings, quantum spins S would have mean-field and Curie–Weiss temperatures (S + 1)/S times as large as these classical ones.", "With a U the couplings and magnons may still be too strong. Classical spins order too low, which can hide that in the temperature.", "The values leave out spin–orbit coupling.", "The remaining notes are on the crystal's structure and ground state.", "In our tests on oxides, the gap in r²SCAN with a U missed measured ones by 0.5 eV on average, and was about as often too wide as too narrow.", "r²SCAN+U can choose the wrong magnetic order, or give one to a crystal that really has none."], "structure": {"cell": {"a": 4.771, "c": 9.17}, "sites": [["Mn", "2a", 0, 0, 0], ["In", "2a", 0, 0, 0.3316], ["W", "2a", 0, 0, 0.6652], ["O", "4c", 0.1807, 0.1807, 0.8342], ["O", "4c", 0.1936, 0.1936, 0.5222], ["O", "4c", 0.209, 0.209, 0.1587]], "relaxed_in": "r²SCAN+U (U = 1.7 eV on Mn and 3 eV on W)", "starting_structure": "a calculated one from the Alexandria database"}, "values": {"curie_temperature_K": 28, "mean_field_temperature_K": 44, "curie_weiss_temperature_K": 44, "model_keeps_the_order": true, "magnon_bandwidth_meV": 14, "spin_wave_stiffness_meV_Å2": 15, "exchange_stiffness_pJ_per_m": 0.23, "mean_spins_with_what_they_induce_μB": {"Mn": 4.0}, "chief_couplings": [{"pair": "Mn–Mn", "distance_Å": 4.77, "neighbours": 4, "J_meV": -0.04}, {"pair": "Mn–Mn", "distance_Å": 5.69, "neighbours": 4, "J_meV": 2.68}, {"pair": "Mn–Mn", "distance_Å": 5.69, "neighbours": 4, "J_meV": 0.76}, {"pair": "Mn–Mn", "distance_Å": 6.75, "neighbours": 2, "J_meV": -1.05}, {"pair": "Mn–Mn", "distance_Å": 9.17, "neighbours": 2, "J_meV": -0.08}]}, "ground_state": {"method": "r²SCAN+U", "program": "dft", "energy_above_hull_meV_per_atom": 59, "magnetic_order": "ferromagnetic"}, "notes_on_the_results": {"notes": ["They are fitted to E = −Σ J e·e over pairs of unit vectors, so a positive J favours parallel spins. There are 5 couplings, out to 9.2 Å, which take in those of longer bonds. The fit has no separate term for 3 bonds within that reach, the shortest at 6.75 Å, so their couplings are either missing or taken in by others. The fit misses the energies by 0.06 meV per spin, where those energies span 14 meV per spin.", "All of one atom's couplings add up to: Mn +11.3 meV.", "In the model this order is stable against every small turn, so no spiral, canting or other order lies lower.", "The magnons are from linear spin-wave theory without anisotropy. Their stiffness is the geometric mean of three principal values that run from 7.1 to 69 meV Å²."]}, "run_times": {"this_property": ["r²SCAN+U single point, 2 runs (18 atoms, 100 k-points, spin-polarised): 25 to 39 s each on 4 vCPUs (AMD EPYC).", "r²SCAN+U single point, 12 runs (36 atoms, spin-polarised): from 22 s (75 k-points) to 39 s (54 k-points) on 16 vCPUs (AMD EPYC), summing to 6.0 min.", "UppASD, classical Heisenberg Monte Carlo temperature scan with the model's ground state and spin waves (2 spins and 16 couplings per cell, supercells of some thousands of spins): 22 s on 16 vCPUs (AMD EPYC).", "Together these used 1.8 vCPU-hours."]}}